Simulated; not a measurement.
{"formula": "Cs2ZnSn3Se8", "space_group": "P2_12_12_1", "property": "relaxed structure and formation energy", "method": {"name": "r²SCAN+rVV10", "program": "dft", "known_error": "On compounds with a large volume per atom in our tests, it missed measured formation enthalpies by 0.06 eV per atom and volumes by 1.7% on average. Its competing phases and elements may have used any of our builds. Put on one zero, their energies agreed within 0.13 meV per atom in nine of ten, but about one magnetic run in fifty ended in another state."}, "notes": ["The values with spin–orbit coupling rest on a further run, with no atom moved. All the others leave it out.", "The hull is built from a list of measured and predicted phases of these elements, in the same method. Most of those were relaxed by a learned potential and then loosely by DFT, which in a few left the potential's cell as it was.", "A label such as Cs1 counts that element's sites, in the structure's order.", "The formation energy is relative to bcc Cs, hcp Zn, grey Sn and trigonal Se.", "Our list of phases has no other structure of this formula, so none was compared.", "The gap in r²SCAN+rVV10 is typically 20 to 30% too narrow, by our tests."], "structure": {"cell": {"a": 7.833, "b": 12.569, "c": 18.417}, "sites": [["Cs", "4a", 0.2215, 0.1821, 0.1565], ["Cs", "4a", 0.2492, 0.1228, 0.5523], ["Zn", "4a", 0.0129, 1.0004, 0.3454], ["Sn", "4a", 0.002, 0.4875, 0.651], ["Sn", "4a", 0.224, 0.429, 0.9853], ["Sn", "4a", 0.2419, 0.4444, 0.3201], ["Se", "4a", 0.0085, 0.121, 0.9564], ["Se", "4a", 0.012, 0.1213, 0.7421], ["Se", "4a", 0.0341, 0.8904, 0.2342], ["Se", "4a", 0.0405, 0.8777, 0.4496], ["Se", "4a", 0.232, 0.622, 0.1564], ["Se", "4a", 0.2292, 0.3577, 0.8545], ["Se", "4a", 0.2397, 0.6273, 0.9516], ["Se", "4a", 0.2469, 0.1319, 0.3507]], "relaxed_in": "r²SCAN+rVV10", "before_relaxation": {"source": "a measured one from the Crystallography Open Database", "space_group": "P2_12_12_1", "cell": {"a": 7.815, "b": 12.653, "c": 18.375}, "sites": [["Cs", "4a", 0.2308, 0.1818, 0.1561], ["Cs", "4a", 0.2489, 0.1285, 0.5534], ["Zn", "4a", 0.015, 0.9987, 0.3469], ["Sn", "4a", 0.0018, 0.4866, 0.6508], ["Sn", "4a", 0.2285, 0.4298, 0.9851], ["Sn", "4a", 0.2385, 0.4483, 0.3186], ["Se", "4a", 0.0099, 0.1189, 0.9552], ["Se", "4a", 0.0125, 0.1146, 0.7405], ["Se", "4a", 0.0327, 0.8893, 0.2356], ["Se", "4a", 0.0377, 0.8777, 0.4527], ["Se", "4a", 0.2321, 0.62, 0.1561], ["Se", "4a", 0.2399, 0.357, 0.8555], ["Se", "4a", 0.2422, 0.6245, 0.9492], ["Se", "4a", 0.2482, 0.1313, 0.3517]]}}, "values": {"formation_energy_eV_per_atom": -0.804, "energy_above_hull_meV_per_atom": 0, "cohesive_energy_eV_per_atom": 3.32, "band_gap_eV": 1.51, "gap_is_direct": true, "least_direct_gap_eV": 1.51, "density_g_per_cm3": 4.83, "volume_Å3_per_atom": 32.38, "magnetic_order": "none", "formation_energy_with_spin_orbit_eV_per_atom": -0.802, "band_gap_with_spin_orbit_eV": 1.44, "least_direct_gap_with_spin_orbit_eV": 1.44, "dimensions_of_bonding": 3, "is_polar": false, "nearest_neighbours_Å": {"Zn–Se": 2.45, "Sn–Se": 2.48, "Cs–Se": 3.64}, "neighbours": {"Cs1": "10 Se at 3.64 to 4.31 Å and 1 Cs at 4.29 Å [1 more Se at 4.62 Å]", "Cs2": "9 Se at 3.65 to 4.01 Å", "Zn": "4 Se (1 at 2.45, 2 at 2.47 and 1 at 2.48 Å) [ZnSe₄ tetrahedron, angles 99 to 118°]", "Sn1, Sn2 and Sn3": "4 Se at 2.48 to 2.59 Å [SnSe₄ tetrahedron, angles 96 to 118°]", "Se1 and Se7": "2 Sn at 2.55 to 2.59 Å (84 to 98° apart) and 3 Cs at 3.65 to 4.12 Å", "Se2 and Se6": "2 Sn at 2.54 to 2.59 Å (84 to 96° apart) and 2 Cs at 3.84 to 4.01 Å", "Se3 and Se4": "1 Zn at 2.47 to 2.48 Å, 1 Sn at 2.48 Å (Zn–Se–Sn 97 to 98°) and 3 Cs at 3.75 to 4.31 Å", "Se5": "1 Zn at 2.45 Å, 1 Sn at 2.50 Å (Zn–Se–Sn 108°) and 1 Cs at 3.74 Å", "Se8": "1 Zn at 2.47 Å, 1 Sn at 2.50 Å (Zn–Se–Sn 101°) and 2 Cs at 3.64 and 3.71 Å"}, "shortest_distances_of_other_pairs_Å": {"Sn–Sn": 3.44, "Zn–Sn": 3.71}, "lowest_mixture_of_other_formulas": [{"formula": "Cs2Sn2Se5", "space_group": "C2/c", "share_of_atoms": 0.643, "formation_energy_eV_per_atom": -0.895, "structure_is_by_analogy": true}, {"formula": "SnSe2", "space_group": "P-3m1", "share_of_atoms": 0.214, "formation_energy_eV_per_atom": -0.443, "structure_is_from": "the Materials Project"}, {"formula": "ZnSe", "space_group": "F-43m", "share_of_atoms": 0.143, "formation_energy_eV_per_atom": -0.828, "structure_is_from": "the Materials Project"}], "energy_above_that_mixture_meV_per_atom": -16}, "measured": ["Measured at an unlisted temperature: a = 7.815 Å, b = 12.653 Å and c = 18.375 Å (Morris et al., Chemistry of Materials, 2013; COD 4001812). The relaxed volume is 0.2% smaller. In the measured cell, the relaxed fractional coordinates put every atom within 0.09 Å of its measured place.", "Measured: band gap 2.12 eV (orthorhombic).", "Measured: density 4.822 g/cm³ (orthorhombic, calculated from X-ray cell).", "Measured: volume 32.44 Å³/atom (293 K, diffraction)."], "notes_on_the_results": {"notes": ["DFT reaches this structure both by itself and after a learned potential has taken the relaxation's first steps. No distortion of lower symmetry was looked for, except any that an order of spins or orbitals brings, so the crystal may be unstable against one.", "Through its 4 Se, Zn shares corners with 4 Sn. Through its 4 Se, Sn1 shares corners with 2 Zn and 2 Sn (Sn–Se–Sn 96 to 98°). Through their 4 Se, Sn2 and Sn3 each share an edge with 1 Sn, and corners with 1 Zn and 1 Sn (Sn–Se–Sn 96 to 98°). That count leaves out Cs.", "The relaxed crystal is itself among the listed phases, one from the Materials Project, and the Materials Project or the COD lists a sample in its space group.", "No moments survive from a start with parallel spins.", "The band gap is direct, at Γ."]}, "run_times": {"relaxation_and_ground_state": ["The learned potential PET-MAD, first guess at the structure, which DFT may not use (56 atoms): 26 s on 4 vCPUs (AMD EPYC).", "r²SCAN+rVV10 single point, 4 runs (56 atoms): from 17 s (4 k-points) to 3.2 min (6 k-points, spin-polarised) on 16 vCPUs, summing to 5.9 min.", "r²SCAN+rVV10 relaxation, 2 runs (56 atoms): 40 s (4 k-points, 8 steps) and 84 s (6 k-points, 7 steps) on 16 vCPUs.", "r²SCAN+rVV10 single point with band energies, 3 runs (56 atoms, 6 k-points): from 31 s (bands at 4 k-points) to 76 s (bands at 27 k-points) on 16 vCPUs (AMD EPYC), summing to 2.5 min.", "r²SCAN+rVV10+SOC single point with band energies (56 atoms, 4 k-points, bands at 12 k-points): 4.6 min on 16 vCPUs (AMD EPYC).", "Together these used 4.0 vCPU-hours."]}}